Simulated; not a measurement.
{"formula": "AgZn2GaS4", "space_group": "I-42m", "property": "spin–orbit splittings at the band edges", "method": {"name": "r²SCAN with spin–orbit coupling", "program": "dft", "known_error": "In our tests on 11 semiconductors with no atom heavier than tellurium, r²SCAN's split-off energies were typically 5% under the measured ones (in Carrier and Wei, arXiv:cond-mat/0403409), while its gaps are usually too narrow, and its spin splittings have had only one test against measurement (Sakano et al., arXiv:1205.3005)."}, "notes": ["The bands, and so the gap, were made self-consistent with spin–orbit coupling, with no atom moved.", "The remaining notes are on the crystal's structure and ground state.", "r²SCAN puts Cu's and Ag's filled d levels too high, so such a compound's gap is typically 0.6 to 1.1 eV too narrow, and can close."], "structure": {"cell": {"a": 5.553, "c": 10.636}, "sites": [["Ag", "2a", 0, 0, 0], ["Zn", "4d", 0, 0.5, 0.25], ["Ga", "2b", 0, 0, 0.5], ["S", "8i", 0.2313, 0.2313, 0.3702]], "relaxed_in": "r²SCAN", "starting_structure": "a calculated one, made by putting other elements into a structure from the Materials Project or the Crystallography Open Database and relaxing it with the learned potential PET-OMat"}, "values": {"r²SCAN_gap_without_the_coupling_eV": 2.04, "r²SCAN_gap_with_the_coupling_eV": 2.03, "valence_top_at": "Γ", "conduction_bottom_at": "Γ", "valence_spin_splitting_meV": 0, "valence_spin_splitting_coefficient_α_eV_Å": "under 0.05", "conduction_spin_splitting_meV": 0, "conduction_spin_splitting_coefficient_α_eV_Å": "under 0.05"}, "ground_state": {"method": "r²SCAN", "program": "dft", "energy_above_hull_meV_per_atom": 10, "magnetic_order": "none"}, "notes_on_the_results": {"notes": ["Without the coupling, the valence edge at Γ has three levels within 56 meV. With it, the second pair of levels there lies 53 meV lower than the first, and the third 60 meV lower. The closest fit to one threefold level has a split-off energy of 9.0 meV. That doesn't count as a value, since unrelated levels can fit so small an energy by chance.", "Without the coupling, the conduction edge isn't a threefold level that lies clear of the other bands, so it gets no split-off energy.", "Spins at the valence edge: the band's two branches lie within 1 meV of each other. Near Γ they have no splitting that is linear in k, or one with a coefficient under 0.05 eV Å.", "Spins at the conduction edge: the band's two branches lie within 1 meV of each other. Near Γ they have no splitting that is linear in k, or one with a coefficient under 0.05 eV Å."]}, "run_times": {"this_property": ["r²SCAN+SOC single point with band energies (8 atoms, 75 k-points, with a search for the band edges): 33 s on 16 vCPUs (AMD EPYC)."]}}